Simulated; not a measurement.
{"formula": "Rb3Ac2USe6", "space_group": "C2/m", "property": "magnetic ground state among collinear orders", "method": {"name": "r²SCAN+rVV10", "program": "dft", "known_error": "On compounds of Ce, Yb and the actinides in our tests, it told rightly whether a magnet has a net moment or is an antiferromagnet in 29 of 41, and gave moments to 30 of 43 that have no magnetic order."}, "notes": ["The moments are spins alone, and a site's is that within a sphere whose radius is about 0.4 of its atom's shortest bond.", "The values with spin–orbit coupling rest on a further run, with no atom moved and the spins started along c. All the others leave it out. A small change in an actinide's spin doesn't show that the coupling matters little.", "A partly filled 5f shell has several states in r²SCAN, and a calculation can end in one that is up to 0.1 eV per atom above the lowest, with another gap and another ranking of the magnetic orders.", "The moments on uranium are the spins alone, without the orbital moment, which opposes the spin and is usually as large or larger. The real moments on uranium, and their order, may be quite different, or they may vanish.", "r²SCAN puts the filled 5f levels of uranium too high and the empty ones too low, so the real gap may be much wider than r²SCAN's.", "The ground state's two gaps alone don't show whether spin–orbit coupling has inverted the bands.", "With spin–orbit coupling a gap in r²SCAN+rVV10 is usually too narrow, unless the bands are inverted, so it needn't be nearer the real one than the gap without."], "caution": "Some of these results are doubtful; see the notes after them.", "values": {"magnetic_order": "ferromagnetic", "kind_of_order_is_decided_in_this_method": false, "net_moment_μB_per_formula_unit": 3.0, "magnetisation_T": 0.084, "site_moments_μB": {"U": 2.76}, "with_spin_orbit": {"sizes_of_spin_moments_μB": {"U": 2.63}, "net_spin_moment_μB_per_formula_unit": 2.89}, "without_it_on_the_same_k_points": {"sizes_of_spin_moments_μB": {"U": 2.76}, "net_spin_moment_μB_per_formula_unit": 3.0}, "list_of_orders": [{"order": "parallel spins", "energy_meV_per_magnetic_atom": 0}, {"order": "spins opposed in none of the U–U pairs at 7.80 Å and all at 8.33 Å", "energy_meV_per_magnetic_atom": 0.1}, {"order": "spins opposed in 1/3 of the U–U pairs at 7.80 Å and all at 8.33 Å", "energy_meV_per_magnetic_atom": 0.1}, {"order": "spins opposed in 2/3 of the U–U pairs at 7.80 Å and none at 8.33 Å", "energy_meV_per_magnetic_atom": 0.9}]}, "structure": {"cell": {"a": 7.803, "b": 13.515, "c": 8.328, "beta": 108.22}, "sites": [["Rb", "2a", 0, 0, 0], ["Rb", "4g", 0, 0.3318, 0], ["Ac", "4h", 0, 0.1665, 0.5], ["U", "2d", 0, 0.5, 0.5], ["Se", "4i", 0.2477, 0, 0.7083], ["Se", "8j", 0.2304, 0.339, 0.7081]], "relaxed_in": "r²SCAN+rVV10", "starting_structure": "a calculated one from the Alexandria database"}, "ground_state": {"method": "r²SCAN+rVV10", "program": "dft", "energy_above_hull_meV_per_atom": 7}, "notes_on_the_results": {"notes": ["By their coarse meshes of k-points, the list's energies can be several meV off.", "The magnetic order is undecided, since the lowest states are too close to rank with confidence. One of them has opposed spins and no net moment, and the values are for another.", "This is the lowest state found from eight collinear starts. The list's distances and energies, per U, are from rougher runs with fewer k-points, on the structure relaxed from parallel spins. With the full k-points, and relaxed only where that promised a gain, the best other state lies 0.1 meV per U higher. The gap depends on the order: in r²SCAN+rVV10 and on the same k-points, another state, with opposed spins and no net moment, has a gap that is 0.06 eV wider. The list leaves out further states, from +8.7 up."]}}